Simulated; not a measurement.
{"series": "recombinative desorption, as the face changes (reaction: CH₃* + H* → CH₄(g); crystal: 4H-SiC; cover of the other sites: H; site: an atom of a step's edge and a top atom bonded to it)", "what_changes": "the face", "about": "These values are gathered from the members' own records, and the series may have further members that aren't given here. A pair of members is compared in the methods that have both. The methods disagree on it if two put it in opposite orders, each by more than any stated margin, and it's otherwise too close to tell if one is within that margin. Signs are counted likewise. A percentage is null where the mean size is within the margin. Agreement between methods doesn't show that they're right.", "quantities": [{"quantity": "the reaction energy, in eV", "methods_and_checks": ["Plane-wave PAW DFT on slabs in the DFT code, with no zero-point terms. A learned potential proposed the structures, r²SCAN+rVV10 converged them, and any other method is a single point on those. This sort of step missed our check against measurements. Against 6 measured barriers to the desorption of H₂ from Si, Ge and diamond, and of HCl and HBr from Ge, with zero-point terms added and the lowest of our mechanisms for each, r²SCAN+rVV10 was off by 0.33 eV on average (15% of their mean size), and too high in 4. On the same structures the error was 0.34 eV (15%) in HSE06-D3(BJ), 0.43 eV (19%) in rev-vdW-DF2, 0.49 eV (21%) in RPBE. Of 8 differences over 0.3 eV between those cases, r²SCAN+rVV10 had the right sign in 8, and was off by 0.63 eV (39%) on average. Most of the references rest on desorption peaks with an assumed prefactor, and are uncertain by about 15%. The largest misses, on diamond, are each for one mechanism. RPBE has no dispersion term, so can put a state that dispersion binds, as it does a large adsorbed molecule, far too high. The methods' agreement is therefore also counted without it."], "members": [{"member": "(000-1) with bilayer steps, at an atom of a step's edge and a top atom bonded to it (Si–CH₃ and C–H)", "r²SCAN+rVV10": 2.57, "HSE06-D3(BJ)": 2.67, "rev-vdW-DF2": 2.41, "RPBE": 1.85, "ωB97M-V": 2.71}, {"member": "(0001) with bilayer steps, at an atom of a step's edge and a top atom bonded to it (C–CH₃ and Si–H)", "r²SCAN+rVV10": 1.8, "HSE06-D3(BJ)": 1.94, "rev-vdW-DF2": 1.74, "RPBE": 1.1, "ωB97M-V": 1.94}], "agreement": {"margin": 0.03, "all methods but RPBE": {"on_each_member's_sign": {"agree": 2, "disagree": 0}, "on_each_pair's_order": {"agree": 1, "disagree": 0}}, "all methods": {"on_each_member's_sign": {"agree": 2, "disagree": 0}, "on_each_pair's_order": {"agree": 1, "disagree": 0}}, "HSE06-D3(BJ) against r²SCAN+rVV10": {"on_each_member's_sign": {"agree": 2, "disagree": 0}, "on_each_pair's_order": {"agree": 1, "disagree": 0}, "mean_difference": 0.12, "mean_absolute_difference_as_percent_of_the_mean_size": 5.5, "mean_absolute_difference_in_changes_between_members_as_percent_of_their_mean_size": 5.2}, "rev-vdW-DF2 against r²SCAN+rVV10": {"on_each_member's_sign": {"agree": 2, "disagree": 0}, "on_each_pair's_order": {"agree": 1, "disagree": 0}, "mean_difference": -0.11, "mean_absolute_difference_as_percent_of_the_mean_size": 5.0, "mean_absolute_difference_in_changes_between_members_as_percent_of_their_mean_size": 13.0}, "ωB97M-V against r²SCAN+rVV10": {"on_each_member's_sign": {"agree": 2, "disagree": 0}, "on_each_pair's_order": {"agree": 1, "disagree": 0}, "mean_difference": 0.14, "mean_absolute_difference_as_percent_of_the_mean_size": 6.4, "mean_absolute_difference_in_changes_between_members_as_percent_of_their_mean_size": 0.0}, "RPBE against r²SCAN+rVV10": {"on_each_member's_sign": {"agree": 2, "disagree": 0}, "on_each_pair's_order": {"agree": 1, "disagree": 0}, "mean_difference": -0.71, "mean_absolute_difference_as_percent_of_the_mean_size": 32.5, "mean_absolute_difference_in_changes_between_members_as_percent_of_their_mean_size": 2.6}}}]}